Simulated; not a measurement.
{"step": "CH3OH* + Cl* → CH3O* + HCl*", "covered_by": "Cl*, 10 in the cell, or 8.9 a nm²", "face": "Mo(110)", "about": "Part of a network of reactions for the thermal atomic layer deposition of Mo on itself. The slab was cut from the crystal at rev-vdW-DF2's lattice (a = 3.149 Å), and is 6.7 Å thick, with its lowest 50% of atoms held. In rev-vdW-DF2's tests of this slab with Cl, CO and an adatom, a finer k-mesh than the energies' moved an energy of adsorption by up to 0.03 eV (1.5%), a wider cell (where the site was the same) by 0.02 eV (0.8%), and more held layers by 0.02 eV (0.9%), where the percentages are of those energies' mean size. ", "method": "Plane-wave PAW DFT in our DFT code. rev-vdW-DF2 made the structures and vibrations, from starts that learned potentials proposed, and r²SCAN+rVV10, optB88-vdW and RPBE are single points on those structures. optB88-vdW is close kin to rev-vdW-DF2, so their agreement shows little. RPBE has no dispersion, so it binds large fragments too weakly, to the slab and to each other. A star marks what is adsorbed. Energies are electronic, with no zero-point energy unless they say so. PET-MAD ran with D3 dispersion. The slab is Mo64, with its lowest 32 atoms held, in a cell of 1.12 nm² by 25 Å, with a dipole correction. Its k-mesh is 2×2 shifted for structures and 3×3 for energies, which are extrapolated from a Gaussian smearing of 0.2 eV. Each energy had a search for lower electronic states. rev-vdW-DF2's also tested for a magnet, and the other methods have spin only where it found one. In a bond or a structure the slab's atoms are marked (s) and the layer's (l), and z is from the slab's highest atom under the layer alone. Atoms count as bonded within 1.22 times the sum of their covalent radii plus 0.1 Å, and hollows of different stacking aren't told apart. Wavenumbers are with the slab held still, so by the reduced mass the stretch of a bond to one of its atoms is too low, by up to about half where that atom is much the lighter. The layer is held still too, so the stretch of a heavy atom's bond to one of its light atoms can be several times too low. The layer's copies are spectators, and whatever the equation names is added to them. Every structure has that same count, which stay whole on the slab but are arranged anew, and its energy is taken against the layer alone, as its own search arranged it, which needn't be the lowest way. What is added can squeeze the spectators into the rest of a small cell, which can cost more than on a wide face at this coverage. Only a metal atom that is added, bare or in a complex, may bond to spectators, and not if one of its ligands is their like. Any other bond to one counts as another species, and so as another step. Whether such a layer would form, or last at a process's temperature, isn't tested here. Each reactant and product is at its lowest found, in a cell of its own with the whole layer.", "the_layer_alone_in_rev-vdW-DF2": {"copies_by_their_bonds": {"Cl to 3 Mo": 10}}, "search": "The learned potential PET-MAD began 18 scans and 40 guesses with the bonds half made, tried tops in 80 further arrangements of the spectators, and refined the lowest. DFT tried 2 of its lowest paths, and a lower one may exist. Moves between sites, of the spectators too, are taken to be faster than the step.", "known_errors": ["Against 15 barriers of small molecules on Ru, Rh, Ir and NiAl, derived from measurements (three are those of functionals that match molecular beams, one of them RPBE), the mean absolute error was 0.41 eV (46% of the mean size) in rev-vdW-DF2, 0.50 (55%) in r²SCAN+rVV10, 0.35 (39%) in optB88-vdW and 0.16 (18%) in RPBE. On average rev-vdW-DF2 put the 7 from the gas 0.56 eV (77%) too low, the 5 splittings on the surface 0.29 eV (31%) too low and the 3 recombinations 0.28 eV (22%) too high. In rev-vdW-DF2, 29 differences between them of over 0.2 eV (0.87 on average) were 58% off, and 86% had the right sign. So rev-vdW-DF2 missed our pass mark (0.2 eV and 25%, with differences under 50% off and 85% right in sign). RPBE met it. Trends between faces are barely tested. No measured case had a halogen, a precursor or a large ligand, or was on Mo or a silicide.", "That check is of clean faces. Among spectators only two values were checked, water's binding among O on Ru and CO's barrier to burning among O on Rh (with 0.44 of a layer, against the measured 0.5), and the mean absolute error was 0.18 eV (20% of the mean size) in rev-vdW-DF2, 0.33 (37%) in r²SCAN+rVV10, 0.18 (21%) in optB88-vdW and 0.27 (30%) in RPBE. These are too few for a pass.", "A lower arrangement may exist. A fragment that is no step's reactant has seldom had such a start.", "Of 161 random states and tops on covered faces, a search twice as long from another seed found one lower by over 0.1 eV for 29 (18%), by 1.12 eV at most, and only a higher one for 25. It found one for 1 of the 2 that had none.", "In 14 random cases with no spin in the narrower cells, VASP's r²SCAN+rVV10 gave the saddles' heights over their two ends within 0.008 eV of this program's on average (1.0% of their mean size), and 0.04 eV at worst."], "outcome": "The top is a saddle that was converged on DFT's forces, with a negative curvature along its mode. DFT relaxations from its two sides gave the structures before and after it. Those could stop at 0.05 eV/Å, so either may be a shelf and no true minimum.", "top_above_the_reactants_eV": {"covered": {"rev-vdW-DF2": 0.67, "r²SCAN+rVV10": 0.69, "optB88-vdW": 0.63, "RPBE": 1.22, "range": "0.59 eV, 74% of their mean size (0.06 eV without RPBE)"}}, "top_above_the_products_eV": {"covered": {"rev-vdW-DF2": 0.8, "r²SCAN+rVV10": 0.83, "optB88-vdW": 0.84, "RPBE": 1.13, "range": "0.33 eV, 37% of their mean size (0.04 eV without RPBE)"}}, "reaction_energy_eV": {"covered": {"rev-vdW-DF2": -0.12, "r²SCAN+rVV10": -0.13, "optB88-vdW": -0.21, "RPBE": 0.09, "range": "0.30 eV, 218% of their mean size (0.09 eV without RPBE)", "signs": "differ, but only by RPBE's"}, "clean": {"rev-vdW-DF2": 0.91, "r²SCAN+rVV10": 0.99, "optB88-vdW": 0.88, "RPBE": 0.98}}, "rates": {"about": "By transition-state theory, at kT/h over the highest in free energy of the top and the two sides, with no tunnelling, diffusion or count of equivalent paths. Where two fragments meet, a constant is per site, and is to be multiplied by both coverages. The adsorbate's atoms vibrate harmonically on a rigid slab, with imaginary modes and those under 50 cm⁻¹ raised to that, which understates the entropy of what is loosely bound. They leave out the layer's own vibrations and the entropy of its arrangements.", "°C": [200, 300, 400], "forward": {"rev-vdW-DF2_zero_point_change_to_the_top_eV": -0.03, "rev-vdW-DF2_prefactor_over_the_top_at_300_°C_per_s": "7.9e+09", "log10_rate_constant_per_s": {"rev-vdW-DF2": [3.2, 4.3, 5.0], "r²SCAN+rVV10": [3.0, 4.1, 4.9], "optB88-vdW": [3.6, 4.6, 5.3], "RPBE": [-2.6, -0.5, 1.0], "range": [6.2, 5.1, 4.3], "range_without_RPBE": [0.6, 0.5, 0.4]}}, "backward": {"rev-vdW-DF2_zero_point_change_to_the_top_eV": 0.04, "rev-vdW-DF2_prefactor_over_the_top_at_300_°C_per_s": "1.3e+11", "log10_rate_constant_per_s": {"rev-vdW-DF2": [2.3, 3.8, 4.8], "r²SCAN+rVV10": [2.0, 3.5, 4.6], "optB88-vdW": [1.9, 3.4, 4.5], "RPBE": [-1.2, 0.9, 2.4], "range": [3.5, 2.9, 2.4], "range_without_RPBE": [0.4, 0.4, 0.3]}}}, "in_rev-vdW-DF2": {"apart": {"CH3OH*": "it lies clear of the slab", "Cl*": "Cl to 3 Mo", "CH3O*": "O to 3 Mo", "HCl*": "it lies clear of the slab"}, "along_the_path": {"before": {"eV_against_the_top_on_the_structures_mesh": -0.72, "parting_O5–H6_Å": 0.97, "forming_H6–Cl7_Å": 2.81, "bonded": "Cl to 3 Mo"}, "top": {"eV_against_the_top_on_the_structures_mesh": 0.0, "parting_O5–H6_Å": 1.11, "forming_H6–Cl7_Å": 1.66, "bonded": "O to 2 Mo"}, "after": {"eV_against_the_top_on_the_structures_mesh": -0.68, "parting_O5–H6_Å": 3.44, "forming_H6–Cl7_Å": 1.31, "bonded": "O to 3 Mo"}}, "at_the_top": {"bonds_to_the_slab_Å": {"O5–Mo(s)": [2.27, 2.32]}, "own_bonds_Å": {"C1–H2": 1.1, "C1–H3": 1.09, "C1–H4": 1.1, "C1–O5": 1.46, "O5–H6": 1.11, "H6–Cl7": 1.66}, "bader_charge_e": -0.66, "bader_charges_e": {"C1": 0.42, "H2": 0.05, "H3": 0.04, "H4": 0.04, "O5": -1.12, "H6": 0.54, "Cl7": -0.62}, "work_function_eV": {"the_layer_alone": 4.63, "with_it": 4.73}, "wavenumbers_cm-1": "26 104 115 148 178 204 218 320 475 915 961 1080 1130 1342 1389 1425 1437 1569 2959 3030 3105", "to_the_nearest_spectators_Å": ["H3–Cl(l) 2.56", "H3–Cl(l) 2.71", "O5–Cl(l) 2.79"], "structure_Å": "C1 0.00 0.00 2.83; H2 -0.93 -0.07 3.42; H3 0.33 -0.98 2.49; H4 0.79 0.48 3.43; O5 -0.25 0.84 1.67; H6 -0.58 1.79 2.14; Cl7 -1.32 3.04 2.94; Mo(s) -1.68 1.08 -0.15; Mo(s) 0.90 0.99 -0.28; Cl(l) 1.58 -3.08 1.70; Cl(l) -1.75 -2.50 1.65; Cl(l) 1.98 2.50 1.43"}}, "notes": ["On the clean face's lowest proposed path DFT found no saddle, as it only rises towards the products, so there is no top to compare.", "CH3OH* is bound differently on the clean face (O to 1 Mo), so the two faces' values are of unlike states.", "HCl* is bound differently on the clean face (Cl to 1 Mo), so the two faces' values are of unlike states."], "doubts": ["Some of these results are doubtful; see the notes after them."], "notes_on_the_results": {"doubts": ["In rev-vdW-DF2 4 of 5 starts of HCl* on the clean face didn't stay as they were. The lowest of those became Cl* + H*, 2.54 eV below the given state, which may be short-lived.", "On a rigid slab the saddle has no imaginary mode, so its lowest one is left out of the rates."]}, "run_times": ["a search for a fragment's layers with the learned potential PET-MAD (80 atoms): 1,005 s on 16 vCPUs (AMD EPYC).", "anneals by molecular dynamics, and relaxations with a learned potential, and not DFT (74 atoms): 76 s on one shared H100.", "relaxations with a learned potential, and not DFT (74 atoms): 2 s on one shared H100.", "rev-vdW-DF2 relaxation of a slab in our DFT code, 5 runs (74 atoms): 46 to 115 s each on 16 vCPUs (AMD EPYC).", "rev-vdW-DF2 single point on a slab in our DFT code, with a search for lower electronic states, 4 runs (74 to 81 atoms): 24 to 835 s each on 16 vCPUs (AMD EPYC, Intel Xeon).", "a search for a fragment's poses with the learned potential PET-MAD (70 atoms): 112 s on 16 vCPUs (AMD EPYC).", "a search for a step's saddles with the learned potential PET-MAD, 2 runs (71 to 81 atoms): 1,790 to 1,797 s each on 16 vCPUs (AMD EPYC).", "a search for a fragment's poses among spectators with the learned potential PET-MAD (80 atoms): 420 s on 16 vCPUs (Intel Xeon).", "rev-vdW-DF2 search for a saddle and its ends in our DFT code, with the learned potential PET-MAD choosing the steps (81 atoms): 2,594 s on 16 vCPUs (Intel Xeon).", "r²SCAN+rVV10 single point on a slab in our DFT code, with a search for lower electronic states, 2 runs (74 to 81 atoms): 152 to 243 s each on 16 vCPUs (AMD EPYC).", "optB88-vdW single point on a slab in our DFT code, with a search for lower electronic states, 2 runs (74 to 81 atoms): 42 to 105 s each on 16 vCPUs (AMD EPYC).", "RPBE single point on a slab in our DFT code, with a search for lower electronic states, 2 runs (74 to 81 atoms): 41 to 127 s each on 16 vCPUs (AMD EPYC, Intel Xeon).", "rev-vdW-DF2 force constants of an adsorbate by finite differences in our DFT code, 2 runs (81 atoms): 226 to 395 s each on 16 vCPUs (AMD EPYC)."]}